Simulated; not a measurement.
{"formula": "Mg2TeSe", "space_group": "I-42d", "property": "point defect", "of": {"defect": "interstitial H"}, "method": {"name": "r²SCAN+rVV10 supercell at one k-point, searched from several starting structures in PBEsol, corrected for its size, and set against HSE06's band edges", "program": "VASP 6.6.1, with our DFT code for the band edges and the permittivity, and pydefect 0.10.1 for the correction", "known_error": "Hydrogen's levels were 0.07 eV from measured ones on average in eight semiconductors, though in wide gaps it came out deep where a shallow state is also seen; formation energies were 0.5 eV off for Schottky and Frenkel pairs, nearly all in halides, and a like calculation of neutral oxygen vacancies was 0.8 eV off."}, "notes": ["Charges from +1 to −1 were calculated, in a supercell of 48 atoms whose images lie 11.6 Å apart. There, at one mean-value k-point, away from Γ, VASP relaxed ten defect structures with PBEsol, and then, with r²SCAN+rVV10, the best at each charge that the defect held. A relaxation stops, often at its first step in the second functional, once it is predicted to gain under 4 meV more in the first or 8 meV in the second, and that gain is counted. One that runs out of steps may have up to 50 meV left. The size correction (after Kumagai and Oba) uses a static permittivity of 7.0 to 7.1 by axis.", "H₂ is taken as no richer than at 1000 K and 1 bar, and all else is at 0 K.", "Only its likeliest places were calculated, so a lower one may have been missed. Only the nearest neighbours are listed, so longer bonds may be left out. HSE06 often makes so wide a gap too narrow, by a few tenths of an eV or, in the widest, by over 2 eV, so levels may lie further from one edge or both than is given, and one just inside the true gap may be missed. The edges' error also passes into the formation energies of charged states, and of those with a shallow or localised carrier.", "The remaining notes are on the crystal's structure and ground state.", "The gap in r²SCAN+rVV10 is typically 20 to 30% too narrow, by our tests.", "With spin–orbit coupling a gap in r²SCAN+rVV10 is usually too narrow, so it needn't be nearer the real one than the gap without."], "structure": {"cell": {"a": 6.189, "c": 12.314}, "sites": [["Mg", "8d", 0.2773, 0.25, 0.125], ["Te", "4a", 0, 0, 0], ["Se", "4b", 0, 0, 0.5]], "relaxed_in": "r²SCAN+rVV10", "starting_structure": "a calculated one from the Alexandria database"}, "values": {"host_band_gap_eV": 3.27, "stable_charges": [1, -1], "transition_levels": [{"charges": "+1/-1", "above_valence_band_eV": 1.51, "below_conduction_band_eV": 1.76}], "formation_energy_with_fermi_level_at_valence_band_top_eV": {"+1": 0.59, "-1": 3.6}, "formation_energy_with_fermi_level_in_mid_gap_eV": 1.97, "growth_for_these_energies": {"favours_the_defect": "most", "chemical_potentials_from_elements_at_0_K_eV": {"H": -0.71}, "in_equilibrium_with": ["H₂ gas at 1000 K and 1 bar"]}}, "ground_state": {"method": "r²SCAN+rVV10", "program": "our DFT code", "energy_above_hull_meV_per_atom": 22, "magnetic_order": "none"}, "notes_on_the_results": {"notes": ["Aligned by the mean electrostatic potential, HSE06's valence-band top lies 0.29 eV below r²SCAN+rVV10's, and its conduction-band bottom 0.01 eV below r²SCAN+rVV10's, whose gap is 2.98 eV with the supercell's settings. These values leave out spin–orbit coupling, which narrows the ground state's gap by 0.17 eV. Unless it is said below, a deep level stays put while those edges move, so its depth changes by that edge's shift.", "The level (+1/−1) takes more than one electron at once (negative U), and there the charge 0 lies 0.19 eV higher with its hole self-trapped (and its self-interaction taken out).", "At a charge of +1, it has 1 Te at 1.68 Å. At a charge of −1, it has 3 Mg at 1.98 to 2.20 Å.", "The following capture's numbers are only for information, and aren't settled, since one of its two states is never stable. At a charge of 0 the defect can capture an electron from the conduction-band bottom, which frees 1.95 eV. The atoms then move, by 5.0 amu^½ Å in mass-weighted distance, and give 1.33 eV to phonons, so the emission peaks at 0.62 eV. Of that relaxation, 0.15 eV is the correction for the cell's size, mostly for the ions' polarisation beyond it. The motion and its forces are only those within the cell. By the forces that set off that motion, the phonons' mean energy is 60 meV, and so the Huang–Rhys factor is 22. That makes the band 0.66 eV wide at half its height in the cold, and 0.73 eV at 300 K. The two states' parabolas cross 0.07 eV up, which is the classical barrier to capture without light. Any error in HSE06's gap passes into these energies. This capture is at the level (0/−1), 1.32 eV above the valence-band top and 1.95 eV below the conduction-band bottom. That isn't among the levels above, since the state at a charge of 0 misses being stable by 0.19 eV where it comes nearest. In that state the hole traps itself. 37% of its orbital is on one Te, with 36% on one H nearby. The Te's 4 bonds to Mg, of 2.73 to 2.78 Å, lengthen by between 0.04 and 0.07 Å. At one H, the angle between its two bonds closes from 114° to 104°. Of the atoms that hold it, one H and one Te close from 3.20 to 2.48 Å.", "With the Fermi level at the valence-band top, the formation energy is 2.29 eV at a charge of 0. By these runs that charge is never stable.", "The remaining notes are on the crystal's structure and ground state.", "An estimate puts this formula's other structure higher. It rests on a stored DFT result in our DFT code's r²SCAN, shifted by a fit to the scale of our DFT code's r²SCAN+rVV10. Only the shift depends on a structure that a learned potential relaxed."]}, "run_times": {"this_property": ["Our DFT code, r²SCAN single point, 2 runs (8 atoms): 7 s (36 k-points) and 9 s (144 k-points) on 4 vCPUs (AMD EPYC).", "Our DFT code, r²SCAN single point with band energies, 3 runs (8 atoms): from 10 s (36 k-points, bands at 9 k-points) to 12 s (36 k-points, bands at 49 k-points) on 4 vCPUs (AMD EPYC), summing to 33 s.", "Our DFT code, HSE06 single point with band energies (8 atoms, 3×3×3 k-mesh, bands at 2 k-points): 22 s on 16 vCPUs (AMD EPYC).", "Our DFT code, r²SCAN DFPT Γ-point phonons, permittivity and Born charges with their ground state (8 atoms, 36 k-points, further k-points of its own for the field's response): 87 s on 4 vCPUs (AMD EPYC).", "pydefect, finite-size charge corrections, 17 runs: 2 to 3 s each on 4 vCPUs (AMD EPYC), summing to 42 s.", "Its runs, timed or not, include those on the perfect crystal, and any on an element, but not those behind its hull of competing phases."]}}